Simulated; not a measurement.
{"formula": "LaYNpO6", "space_group": "P-31c", "property": "Mössbauer parameters", "of": {"nucleus": "237Np"}, "method": {"name": "r²SCAN", "program": "dft", "known_error": "In our tests its isomer shifts missed 6 measured ones by 6 mm/s on average, of a range of 92."}, "notes": ["The parameters are for atoms at rest. They are calculated with harder PAW data than usual. Velocities are for the γ ray of 59.54 keV. They are calculated without the U, on the structure and in the magnetic order that r²SCAN+U gave. The coupling is eQVzz, for the ground level's tabulated quadrupole moment Q of +3886 mb (Stone, IAEA, INDC(NDS)-0833, 2021).", "The isomer shift is against NpAl₂, from the density at the nucleus by a straight line that is fitted to the measured shifts of 6 sites. So few sites, of which only one is in a metal, make the known error itself unsure. The one of Np(VI) was missed by 16 mm/s when it was left out of the fit. We haven't compared this nucleus's calculated couplings with measured ones.", "Spin–orbit coupling is left out, which can move the gradients at and beside Np. In our tests it moved some heavy elements' by next to nothing, and Bi's in Bi₂Se₃ by over half.", "The gradients are those of the magnetic state, whose order, uneven filling of the orbitals or slight distortion can give a site a gradient or an asymmetry that the structure's symmetry forbids.", "The line was fitted to shifts from −57 to +35 mm/s, so one outside that range may be further off.", "The remaining notes are on the crystal's structure and ground state.", "The ground state's moments on neptunium are the spins alone, without the orbital moments that spin–orbit coupling brings. The real moments on neptunium, and their order, may be quite different, or they may vanish.", "With spin–orbit coupling a gap in r²SCAN+U is usually too narrow, so it needn't be nearer the real one than the gap without.", "r²SCAN+U can choose the wrong magnetic order, or give one to a crystal that really has none."], "caution": "The crystal's structure or ground state is in some doubt; see the notes after the results.", "values": {"sites": {"Np": {"isomer_shift_mm_per_s": -61, "quadrupole_coupling_mm_per_s": null}}}, "structure": {"cell": {"a": 5.783, "c": 9.845}, "sites": [["La", "2b", 0, 0, 0], ["Y", "2c", "1/3", "2/3", 0.25], ["Np", "2d", "2/3", "1/3", 0.25], ["O", "12i", 0.0252, 0.3686, 0.6384]], "relaxed_in": "r²SCAN+U (U = 1 eV on Np)", "starting_structure": "a calculated one from the Alexandria database"}, "ground_state": {"method": "r²SCAN+U", "program": "dft", "energy_above_hull_meV_per_atom": 56, "magnetic_order": "ferromagnetic", "kind_of_order_is_decided_in_this_method": false}, "notes_on_the_results": {"notes": ["At Np the calculation gives a quadrupole coupling eQVzz of +61.08 mm/s, from Vzz = +31.2 along c and η = 0, with Vzz in 10²¹ V/m².", "No quadrupole coupling is given as a value, since the f shell may be partly filled, and this calculation can't be relied on for which of its orbitals are filled.", "No hyperfine field is given, since at Np it usually comes mostly from the 5f electrons' orbital moment, which needs spin–orbit coupling.", "The remaining notes are on the crystal's structure and ground state.", "The magnetic order is undecided, since the lowest states are too close to rank with confidence.", "The gap depends on the order: in r²SCAN+U and on the same k-points, another state, with opposed spins and no net moment, has a gap that is 0.09 eV wider.", "The electrons with a U may settle in several states, and this is the lowest that a search found in this cell."]}, "run_times": {"this_property": ["r²SCAN single point (18 atoms, 48 k-points, spin-polarised): 18 s on 4 vCPUs (Intel Xeon).", "r²SCAN single point (18 atoms, 196 k-points, spin-polarised): 23 s on 16 vCPUs (Intel Xeon).", "r²SCAN single point with electric field gradients (18 atoms, 196 k-points, spin-polarised, 800 eV cutoff): 62 s on 16 vCPUs (Intel Xeon).", "Together these used 24 vCPU-minutes."]}}